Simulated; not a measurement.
{"series": "Guests put into the same voids of amorphous Ir₄₅Ta₅₅, in which only the guest changes", "guest": "Al", "host": "amorphous Ir₄₅Ta₅₅", "what": "One extra Al atom, put in turn into each cell's roomiest void and the roomiest that lies 4.5 Å or more from that, and the lowest way that was found out of the place in which it comes to rest. That can be the site of a host atom, which it has pushed away. These are single hops, often uphill or with neighbours moving too, and not a path across the film.", "method": "Plane-wave PAW DFT in our DFT code, in neutral cells at the host's own lattice, with a Gaussian smearing of 0.1 eV and no vibrational terms. r²SCAN relaxed the atoms to about 0.025 eV/Å, and ran climbing-image elastic bands to 0.06, at the one k-point (¼, ¼, ¼) and without the program's default test that a top has only one unstable direction. Its energies are single points with a search for lower electronic states, on a shifted 2×2×2 mesh, with a smooth cutoff centred on 570 eV, and are extrapolated to no smearing. PBEsol and RPBE have the same structures, scaled to the host's volume in that functional, with no relaxation or search of their own, so a very low barrier can come out negative. They start from r²SCAN's state, or for a foreign guest from V to Ni afresh, with a moment on it.", "search": "The learned potential PET-MAD-S 1.6 let the guest fall, up to six times, to any lower state that it found within 2 Å or behind a barrier under 0.3 eV. It then pulled it in up to 16 directions until it rested in a well 2 Å or more away, and relaxed up to six of those paths. r²SCAN ran up to four of the lowest. From r²SCAN's start, another learned potential then made bands to up to 32 points around the guest, and r²SCAN ran up to three of the lowest. Where r²SCAN met a lower start, both searches proposed again from there, for up to six rounds in all. r²SCAN's lowest band from the last start that moves the guest 1.8 Å or more is given, with any that ends in a well preferred.", "definitions": "The solution energy is the cell's with the guest, less the host's and that of an atom of the guest's element. Where the host relaxed to a lower state once the guest was taken out, that state is the reference (host_settled_by_eV). The barrier is the path's top over its start, and the top over the element is the sum of those two. Any settling of the glass along the path counts in its top and end. An element's reference is its crystal, relaxed in each functional: face-centred cubic Al. A rate is (kT/h) exp(−barrier/kT), with that prefactor assumed, for a guest that is already at the start. It ignores the hop back, and so is no rate of diffusion. Neighbours lie within 0.45 Å of the sum of the two covalent radii. Charges and volumes are Bader's, and are null where the program warned of unstable basins at or beside the guest, and for Be, whose charges proved erratic. Moments are Hirshfeld's, and in a host that is otherwise no magnet a small one on the cell alone may be an artefact. atoms_near lists those within 3.6 Å of the guest, by their x, y and z from it in Å. band is at the one k-point, and gives each image's distance of the guest from its start in Å, and its energy in eV. Of the other bands, an unfinished one was usually stopped as too high, so its top is no saddle, and one to no well ends under 0.05 eV below its top. band's_warnings are the program's own codes. estimated_change_at_a_relaxed_volume_eV comes from the pressures and the bulk modulus, and isn't included in any value.", "lab_check": "This missed its check. In 16 scored cases in glasses of metals alone, the main method's mean barrier was on average 48% from the measured activation energy of diffusion (Hahn et al., 1987; Dörner and Mehrer, 1991; Sharma et al., 1994; Faupel et al., 2003; Rigoni et al., 2024), and too low in all, where our mark was 20%. So these single hops' barriers and rates shouldn't be taken for those of long-range diffusion. Changes between guests in one glass were off by a mean of 0.18 eV, or 65% of their measured size, and 8 of the 8 over 0.3 eV had the right sign. Ag's mean barrier in CuZr was 32% over a doubtful measurement that we had set aside beforehand. No solution energy was checked.", "known_errors": "Sites differ, so in nitrides and carbides a case's mean solution energy has a standard error of about 0.24 eV (34% of its typical size), and its mean barrier one of 0.23 eV (18%). In other hosts those are 0.16 eV (26%) and 0.18 eV (16%). A missed path leaves a barrier too high, and a missed site leaves a solution energy too high and usually its barrier too low. A settling of the glass that no run exposed counts as binding, and leaves a solution energy too low. The later rounds of the search lowered the first round's top by over 0.1 eV in 161 of 791 voids. In 5% of hops the motion across the top is chiefly the host's, so the barrier of the guest's own step may differ. In 15 cases, a search twice as hard from another seed moved 90 solution energies by a mean of 0.24 eV (31% of their mean size): 22 down and 14 up by over 0.1 eV, and at worst by 2.0. It moved 88 barriers by a mean of 0.29 eV (22% of their mean size): 22 down and 24 up by over 0.1 eV, and at worst by 2.5. It moved those 15 cases' mean barriers by a mean of 0.16 eV (12% of their mean size). Going from the one k-point to the mesh moved 1309 barriers of voids and vacancies by a mean of 0.05 eV (5% of their mean size), and a 3×3×3 mesh then moved 16 voids' barriers by a mean of 0.02 eV (1% of their mean size). VASP's r²SCAN, on the same structures, differed from 23 barriers by a mean of 0.005 eV (0.5% of their mean size). The test of a top's order left 13 voids' barriers unchanged, 12 of them in metallic glasses. Three more, in trial cells of nitrides, gave no comparison, as the repeat found a lower start. No larger cell was tried.", "the_host": {"cells": "3 periodic cells with no surface, chosen from four or five for a low energy and no strong Bragg peak, though so small a cell can be partly ordered or demixed. Learned potentials quenched them from the melt (NEP89, under 1 GPa, at about 40 and 100 K/ps; PET-MAD-S 1.6 at about 70 K/ps). The learned PET-MAD-S 1.6 annealed each briefly and kept whichever of 630 or more local disturbances, swaps of unlike atoms among them, lowered it, and r²SCAN relaxed it to about zero stress. Such a glass can still settle further, and a deposited film can be more porous, less pure or crystalline.", "atoms_in_a_cell": {"Ir": 45, "Ta": 55}, "in_r²SCAN_without_spin": {"density_g_cm3": 18.39, "one_cell's_rough_bulk_modulus_GPa": 260, "states_at_the_Fermi_level_per_eV_and_atom": 0.63, "mean_Bader_charges_e": {"Ir": -1.43, "Ta": 1.17}}}, "over_the_voids": {"solution_energy_eV": {"count": 6, "mean": {"r²SCAN": -0.54, "PBEsol": -0.57, "RPBE": -0.49}, "r²SCAN's_range": [-1.43, 0.34], "r²SCAN's_standard_error": 0.27, "methods'_agreement_beyond_0.05_eV": {"on_each_member's_sign": {"agree": 6, "disagree": 0}, "on_each_pair's_order": {"agree": 15, "disagree": 0}}}, "barrier_eV": {"count": 6, "mean": {"r²SCAN": 1.5, "PBEsol": 1.45, "RPBE": 1.39}, "r²SCAN's_range": [0.51, 2.55], "r²SCAN's_standard_error": 0.32, "methods'_agreement_beyond_0.05_eV": {"on_each_member's_sign": {"agree": 6, "disagree": 0}, "on_each_pair's_order": {"agree": 15, "disagree": 0}}}, "top_over_the_element_eV": {"count": 6, "mean": {"r²SCAN": 0.96, "PBEsol": 0.88, "RPBE": 0.89}, "r²SCAN's_range": [0.16, 2.06], "r²SCAN's_standard_error": 0.3, "methods'_agreement_beyond_0.05_eV": {"on_each_member's_sign": {"agree": 5, "disagree": 0, "too_close_to_tell": 1}, "on_each_pair's_order": {"agree": 14, "disagree": 0, "too_close_to_tell": 1}}}}, "voids": [{"cell": 1, "took_the_site_of_a_host_atom": "Ir", "solution_energy_eV": {"r²SCAN": 0.34, "PBEsol": 0.35, "RPBE": 0.39}, "barrier_eV": {"r²SCAN": 0.51, "PBEsol": 0.45, "RPBE": 0.45}, "top_over_the_element_eV": {"r²SCAN": 0.86, "PBEsol": 0.8, "RPBE": 0.84}, "end_over_start_eV": {"r²SCAN": 0.14, "PBEsol": -0.11, "RPBE": 0.07}, "log10_of_the_hop's_rate_per_s": {"100 °C": {"r²SCAN": 6.0, "PBEsol": 6.8, "RPBE": 6.8, "spread": 0.8}, "400 °C": {"r²SCAN": 9.3, "PBEsol": 9.8, "RPBE": 9.8, "spread": 0.5}}, "in_r²SCAN": {"start's_distance_from_the_void_Å": 1.5, "at_the_start": {"neighbours": {"Ir": {"count": 1, "shortest_Å": 2.45, "mean_Å": 2.45}, "Ta": {"count": 10, "shortest_Å": 2.57, "mean_Å": 2.94}}, "charge_e": 1.2, "volume_Å³": 9.2, "moment_μB": 0.0, "atoms_near": "Ir -0.39 1.69 -1.73; Ta 0.22 -0.10 2.56; Ta -0.37 -1.77 -1.94; Ta 1.95 0.23 -2.06; Ta -1.87 -2.13 0.61; Ta -0.92 2.65 0.87; Ta 2.71 0.50 1.02; Ta -2.48 -0.07 -1.60; Ta -2.88 0.53 1.20; Ta 0.84 -3.03 0.44; Ta 1.75 2.73 -0.31; Ir 2.82 -1.76 -0.70"}, "host_atoms_displaced_over_1_Å_at_the_start": {"Ir": 1}, "rise_in_the_cell's_pressure_on_insertion_GPa": 2.04, "estimated_change_at_a_relaxed_volume_eV": {"solution_energy": -0.09, "barrier": 0.0}, "at_the_top": {"neighbours": {"Ir": {"count": 3, "shortest_Å": 2.37, "mean_Å": 2.51}, "Ta": {"count": 6, "shortest_Å": 2.6, "mean_Å": 2.74}}, "charge_e": 1.51, "volume_Å³": 7.0, "moment_μB": 0.0, "atoms_near": "Ir -2.02 1.10 -0.56; Ir 1.62 -1.58 -0.78; Ta 1.82 1.12 1.48; Ta 0.61 0.62 -2.45; Ta -1.32 0.63 2.19; Ta -0.56 -2.63 0.42; Ir 0.96 -1.34 2.21; Ta -1.76 -1.33 -1.89; Ta 0.27 2.94 -0.24; Ta 3.39 0.51 -1.06"}, "moving_most_across_the_top": "Ta, 2.6 Å from the guest", "at_the_end": {"neighbours": {"Ir": {"count": 4, "shortest_Å": 2.43, "mean_Å": 2.67}, "Ta": {"count": 6, "shortest_Å": 2.67, "mean_Å": 2.82}}, "charge_e": 1.3, "volume_Å³": 8.7, "moment_μB": 0.0}, "jump_Å": 2.18, "neighbours_left_behind": 5, "other_atoms_that_moved_over_1_Å": ["Ir 1.9", "Ta 1.8"], "band": [[0.0, 0.0], [0.5, 0.32], [1.2, 0.43], [1.4, 0.33], [1.5, 0.55], [1.9, 0.38], [2.2, 0.1]], "other_bands'_tops_eV": ["0.55", "0.72 (unfinished)", "2.80 (unfinished)"], "moved_with_spin": false, "rise_in_the_cell's_pressure_from_start_to_top_GPa": -0.05}}, {"cell": 1, "solution_energy_eV": {"r²SCAN": -0.34, "PBEsol": -0.37, "RPBE": -0.28}, "barrier_eV": {"r²SCAN": 1.69, "PBEsol": 1.68, "RPBE": 1.57}, "top_over_the_element_eV": {"r²SCAN": 1.35, "PBEsol": 1.31, "RPBE": 1.29}, "end_over_start_eV": {"r²SCAN": 1.53, "PBEsol": 1.62, "RPBE": 1.43}, "log10_of_the_hop's_rate_per_s": {"100 °C": {"r²SCAN": -9.9, "PBEsol": -9.8, "RPBE": -8.3, "spread": 1.6}, "400 °C": {"r²SCAN": 0.5, "PBEsol": 0.6, "RPBE": 1.4, "spread": 0.9}}, "in_r²SCAN": {"start's_distance_from_the_void_Å": 0.9, "at_the_start": {"neighbours": {"Ir": {"count": 4, "shortest_Å": 2.62, "mean_Å": 2.75}, "Ta": {"count": 7, "shortest_Å": 2.48, "mean_Å": 2.78}}, "charge_e": 1.22, "volume_Å³": 8.1, "moment_μB": 0.0, "atoms_near": "Ta 1.48 0.67 -1.87; Ta -2.36 -0.50 0.98; Ta 0.29 0.19 2.58; Ir 1.07 2.31 0.61; Ir 0.22 -1.86 -1.87; Ta 0.03 -2.55 0.91; Ir -0.90 2.37 -1.16; Ta -1.72 0.10 -2.23; Ta 2.76 0.49 0.80; Ir -1.42 1.99 1.63; Ir -2.19 -2.25 -0.90; Ta 2.59 -1.92 -0.76"}, "host_atoms_displaced_over_1_Å_at_the_start": {}, "rise_in_the_cell's_pressure_on_insertion_GPa": 1.6, "estimated_change_at_a_relaxed_volume_eV": {"solution_energy": -0.05, "barrier": -0.04}, "at_the_top": {"neighbours": {"Ir": {"count": 2, "shortest_Å": 2.86, "mean_Å": 2.96}, "Ta": {"count": 7, "shortest_Å": 2.45, "mean_Å": 2.73}}, "charge_e": 0.98, "volume_Å³": 9.6, "moment_μB": 0.0, "atoms_near": "Ta -1.17 -2.15 -0.13; Ta -0.69 1.47 1.93; Ta 2.07 1.45 -0.08; Ta 1.73 -1.25 -1.55; Ta 0.34 1.36 -2.40; Ir -0.73 -1.00 -2.58; Ta -2.87 0.50 -0.03; Ir 0.15 3.06 -0.17; Ir 0.25 -1.93 2.42; Ir -2.26 -0.99 2.07; Ir 1.61 0.56 2.75; Ta 2.60 -1.42 1.45"}, "moving_most_across_the_top": "the guest", "at_the_end": {"neighbours": {"Ir": {"count": 3, "shortest_Å": 2.48, "mean_Å": 2.67}, "Ta": {"count": 5, "shortest_Å": 2.48, "mean_Å": 2.6}}, "charge_e": 1.21, "volume_Å³": 8.6, "moment_μB": 0.0}, "jump_Å": 2.35, "neighbours_left_behind": 7, "other_atoms_that_moved_over_1_Å": [], "band": [[0.0, 0.0], [0.3, 0.18], [0.6, 0.73], [1.1, 1.45], [1.5, 1.66], [2.0, 1.53], [2.4, 1.45]], "other_bands'_tops_eV": ["1.66", "1.91 (unfinished)", "1.93 (unfinished)", "1.94 (unfinished)"], "moved_with_spin": false, "rise_in_the_cell's_pressure_from_start_to_top_GPa": 0.54}}, {"cell": 2, "solution_energy_eV": {"r²SCAN": -1.43, "PBEsol": -1.47, "RPBE": -1.34}, "barrier_eV": {"r²SCAN": 2.55, "PBEsol": 2.51, "RPBE": 2.31}, "top_over_the_element_eV": {"PBEsol": 1.04, "RPBE": 0.97}, "end_over_start_eV": {"PBEsol": 2.2, "RPBE": 2.02}, "log10_of_the_hop's_rate_per_s": {"100 °C": {"r²SCAN": -21.5, "PBEsol": -21.0, "RPBE": -18.3, "spread": 3.2}, "400 °C": {"r²SCAN": -5.9, "PBEsol": -5.6, "RPBE": -4.1, "spread": 1.8}}, "in_r²SCAN": {"start's_distance_from_the_void_Å": 0.2, "at_the_start": {"neighbours": {"Ir": {"count": 5, "shortest_Å": 2.47, "mean_Å": 2.58}, "Ta": {"count": 6, "shortest_Å": 2.65, "mean_Å": 2.87}}, "charge_e": 1.89, "volume_Å³": 5.8, "moment_μB": 0.0, "atoms_near": "Ir 1.33 2.08 0.05; Ir -0.28 -1.14 2.21; Ir 2.42 -0.45 0.62; Ir -1.64 -2.03 -0.15; Ta -0.45 -0.63 -2.53; Ta -2.27 0.44 1.44; Ir -2.53 0.39 -1.06; Ta 0.93 -2.69 0.48; Ta -0.94 2.56 -1.03; Ta 2.22 0.36 -1.97; Ta 0.90 1.13 2.69"}, "host_atoms_displaced_over_1_Å_at_the_start": {}, "rise_in_the_cell's_pressure_on_insertion_GPa": 1.55, "estimated_change_at_a_relaxed_volume_eV": {"solution_energy": -0.04, "barrier": -0.05}, "at_the_top": {"neighbours": {"Ir": {"count": 4, "shortest_Å": 2.33, "mean_Å": 2.6}, "Ta": {"count": 5, "shortest_Å": 2.54, "mean_Å": 2.82}}, "charge_e": 1.75, "volume_Å³": 6.5, "moment_μB": 0.0, "atoms_near": "Ir 1.38 0.74 -1.71; Ir -0.10 -2.26 1.15; Ta 1.39 -0.23 2.11; Ta -2.30 -1.08 0.19; Ir -1.04 1.00 2.15; Ta -1.19 1.25 -2.05; Ir 2.41 -1.64 -0.53; Ta -0.54 3.07 0.51; Ta 2.35 2.07 0.53; Ir -2.82 1.83 0.09; Ir -2.35 -1.10 -2.39"}, "moving_most_across_the_top": "Ir, 7.5 Å from the guest", "at_the_end": {"neighbours": {"Ir": {"count": 4, "shortest_Å": 2.37, "mean_Å": 2.54}, "Ta": {"count": 5, "shortest_Å": 2.57, "mean_Å": 2.67}}, "charge_e": 1.67, "volume_Å³": 6.3, "moment_μB": 0.0}, "jump_Å": 2.89, "neighbours_left_behind": 7, "other_atoms_that_moved_over_1_Å": ["Ta 1.1"], "band": [[0.0, 0.0], [0.0, 0.07], [0.2, 0.5], [0.6, 1.34], [1.4, 2.54], [1.7, 2.63], [1.9, 2.54], [2.3, 2.49], [2.7, 2.17], [2.9, 2.05]], "other_bands'_tops_eV": ["3.02", "3.13", "2.45 (to no well)", "3.00 (unfinished)", "3.52 (unfinished)"], "moved_with_spin": false, "rise_in_the_cell's_pressure_from_start_to_top_GPa": 0.68}}, {"cell": 2, "took_the_site_of_a_host_atom": "Ta", "solution_energy_eV": {"r²SCAN": -0.08, "PBEsol": -0.15, "RPBE": -0.13}, "barrier_eV": {"r²SCAN": 2.14, "PBEsol": 2.08, "RPBE": 2.08}, "top_over_the_element_eV": {"r²SCAN": 2.06, "PBEsol": 1.93, "RPBE": 1.95}, "end_over_start_eV": {"r²SCAN": 0.83, "PBEsol": 0.66, "RPBE": 0.85}, "log10_of_the_hop's_rate_per_s": {"100 °C": {"r²SCAN": -16.0, "PBEsol": -15.3, "RPBE": -15.2, "spread": 0.8}, "400 °C": {"r²SCAN": -2.9, "PBEsol": -2.5, "RPBE": -2.4, "spread": 0.5}}, "in_r²SCAN": {"start's_distance_from_the_void_Å": 1.9, "at_the_start": {"neighbours": {"Ir": {"count": 6, "shortest_Å": 2.48, "mean_Å": 2.75}, "Ta": {"count": 6, "shortest_Å": 2.83, "mean_Å": 2.97}}, "charge_e": 1.87, "volume_Å³": 6.3, "moment_μB": 0.0, "atoms_near": "Ir -1.27 -1.98 -0.77; Ir -0.17 0.13 2.59; Ir 0.52 1.63 -1.99; Ir 1.62 -2.22 -0.21; Ta 1.79 2.12 0.59; Ta 2.32 -0.55 1.68; Ta -2.75 0.65 -0.76; Ta 2.69 0.08 -1.21; Ir -0.84 2.85 -0.18; Ta -0.05 -2.56 1.66; Ir -2.55 -0.58 1.57; Ta -0.98 -0.03 -2.98"}, "host_atoms_displaced_over_1_Å_at_the_start": {"Ir": 1, "Ta": 2}, "rise_in_the_cell's_pressure_on_insertion_GPa": 2.48, "estimated_change_at_a_relaxed_volume_eV": {"solution_energy": -0.11, "barrier": -0.02}, "at_the_top": {"neighbours": {"Ir": {"count": 5, "shortest_Å": 2.33, "mean_Å": 2.56}, "Ta": {"count": 4, "shortest_Å": 2.68, "mean_Å": 2.84}}, "charge_e": 1.7, "volume_Å³": 6.4, "moment_μB": 0.0, "atoms_near": "Ir -0.29 -0.34 -2.29; Ir -2.10 0.90 0.84; Ir 0.43 2.26 0.84; Ta 0.94 -2.45 0.54; Ir 2.18 -0.96 -1.23; Ta -0.08 -0.27 2.70; Ta 2.54 0.50 0.88; Ir -1.70 -2.27 0.51; Ta -1.94 2.00 -1.66"}, "moving_most_across_the_top": "Ir, 2.3 Å from the guest", "at_the_end": {"neighbours": {"Ir": {"count": 6, "shortest_Å": 2.53, "mean_Å": 2.77}, "Ta": {"count": 5, "shortest_Å": 2.92, "mean_Å": 2.98}}, "charge_e": 1.76, "volume_Å³": 7.2, "moment_μB": 0.0}, "jump_Å": 2.55, "neighbours_left_behind": 7, "other_atoms_that_moved_over_1_Å": ["Ir 2.4", "Ta 1.4"], "band": [[0.0, 0.0], [0.4, 0.36], [0.5, 0.6], [0.9, 1.64], [1.8, 2.13], [2.1, 1.79], [2.5, 0.87]], "other_bands'_tops_eV": ["2.26", "2.72 (unfinished)", "3.09 (unfinished)"], "moved_with_spin": false, "rise_in_the_cell's_pressure_from_start_to_top_GPa": 0.16}}, {"cell": 3, "solution_energy_eV": {"r²SCAN": -0.62, "PBEsol": -0.73, "RPBE": -0.6}, "barrier_eV": {"r²SCAN": 0.81, "PBEsol": 0.78, "RPBE": 0.76}, "top_over_the_element_eV": {"r²SCAN": 0.2, "PBEsol": 0.05, "RPBE": 0.15}, "end_over_start_eV": {"r²SCAN": -0.15, "PBEsol": 0.02, "RPBE": -0.08}, "log10_of_the_hop's_rate_per_s": {"100 °C": {"r²SCAN": 1.9, "PBEsol": 2.4, "RPBE": 2.7, "spread": 0.8}, "400 °C": {"r²SCAN": 7.1, "PBEsol": 7.3, "RPBE": 7.5, "spread": 0.4}}, "in_r²SCAN": {"start's_distance_from_the_void_Å": 0.7, "at_the_start": {"neighbours": {"Ir": {"count": 4, "shortest_Å": 2.46, "mean_Å": 2.55}, "Ta": {"count": 6, "shortest_Å": 2.69, "mean_Å": 2.94}}, "charge_e": 1.72, "volume_Å³": 6.9, "moment_μB": 0.0, "atoms_near": "Ir -1.99 1.43 -0.25; Ir 1.21 -2.15 -0.01; Ir -0.25 -0.93 -2.35; Ta 2.46 0.66 0.87; Ir 0.68 -0.38 2.61; Ta 0.35 2.85 -0.06; Ta -1.31 1.23 2.27; Ta -2.52 -1.26 -0.87; Ta -1.13 -2.11 1.82; Ta 2.48 -0.78 -1.91; Ir 2.39 1.98 -1.59"}, "host_atoms_displaced_over_1_Å_at_the_start": {"Ir": 2}, "rise_in_the_cell's_pressure_on_insertion_GPa": 2.11, "estimated_change_at_a_relaxed_volume_eV": {"solution_energy": -0.08, "barrier": 0.0}, "at_the_top": {"neighbours": {"Ir": {"count": 4, "shortest_Å": 2.37, "mean_Å": 2.55}, "Ta": {"count": 6, "shortest_Å": 2.74, "mean_Å": 3.06}}, "charge_e": 1.94, "volume_Å³": 6.1, "moment_μB": 0.0, "atoms_near": "Ir 1.75 -1.43 0.71; Ir 0.41 1.80 -1.54; Ir -1.76 1.92 0.06; Ta -2.58 -0.55 -0.71; Ir -0.93 -2.64 -0.20; Ta -0.92 -1.39 2.40; Ta 2.45 1.33 1.01; Ir 0.95 0.27 2.95; Ta 2.65 -0.01 -1.70; Ir -0.06 -0.39 -3.17; Ta -1.03 1.85 2.52; Ta 1.22 -2.32 -2.06; Ir -3.00 0.27 1.93"}, "moving_most_across_the_top": "the guest", "at_the_end": {"neighbours": {"Ir": {"count": 4, "shortest_Å": 2.42, "mean_Å": 2.5}, "Ta": {"count": 5, "shortest_Å": 2.74, "mean_Å": 2.89}}, "charge_e": 1.81, "volume_Å³": 6.2, "moment_μB": 0.0}, "jump_Å": 2.45, "neighbours_left_behind": 6, "other_atoms_that_moved_over_1_Å": ["Ir 1.7", "Ir 1.7"], "band": [[0.0, 0.0], [0.0, 0.35], [0.3, -0.05], [0.4, 0.45], [0.8, 0.83], [1.8, 0.6], [2.5, -0.09]], "band's_warnings": ["neb_end_point"], "other_bands'_tops_eV": ["0.96", "1.02 (unfinished)", "1.34 (unfinished)", "2.98 (unfinished)"], "moved_with_spin": false, "rise_in_the_cell's_pressure_from_start_to_top_GPa": 0.03}}, {"cell": 3, "solution_energy_eV": {"r²SCAN": -1.12, "PBEsol": -1.03, "RPBE": -0.99}, "barrier_eV": {"r²SCAN": 1.29, "PBEsol": 1.21, "RPBE": 1.15}, "top_over_the_element_eV": {"r²SCAN": 0.16, "PBEsol": 0.18, "RPBE": 0.16}, "end_over_start_eV": {"r²SCAN": 0.91, "PBEsol": 0.8, "RPBE": 0.79}, "log10_of_the_hop's_rate_per_s": {"100 °C": {"r²SCAN": -4.5, "PBEsol": -3.4, "RPBE": -2.6, "spread": 1.9}, "400 °C": {"r²SCAN": 3.5, "PBEsol": 4.1, "RPBE": 4.5, "spread": 1.0}}, "in_r²SCAN": {"start's_distance_from_the_void_Å": 0.5, "at_the_start": {"neighbours": {"Ir": {"count": 4, "shortest_Å": 2.39, "mean_Å": 2.5}, "Ta": {"count": 7, "shortest_Å": 2.71, "mean_Å": 2.94}}, "charge_e": 1.94, "volume_Å³": 5.4, "moment_μB": 0.0, "atoms_near": "Ir 1.07 -1.88 1.02; Ir -1.57 1.74 0.53; Ir -1.28 -1.82 -1.04; Ta -1.07 1.38 -2.08; Ir 1.65 0.76 -2.05; Ta 0.43 0.83 2.59; Ta 1.30 -1.74 -1.76; Ta 1.03 2.59 -0.28; Ta 2.73 0.30 0.62; Ta -3.26 -0.19 -0.66; Ta -1.72 -2.49 1.45; Ta -2.46 0.36 2.47"}, "host_atoms_displaced_over_1_Å_at_the_start": {}, "rise_in_the_cell's_pressure_on_insertion_GPa": 2.0, "estimated_change_at_a_relaxed_volume_eV": {"solution_energy": -0.08, "barrier": -0.05}, "at_the_top": {"neighbours": {"Ir": {"count": 4, "shortest_Å": 2.36, "mean_Å": 2.63}, "Ta": {"count": 6, "shortest_Å": 2.71, "mean_Å": 2.86}}, "charge_e": 1.62, "volume_Å³": 7.0, "moment_μB": 0.0, "atoms_near": "Ir -0.33 2.10 -1.02; Ir -0.47 -2.02 1.27; Ta 1.91 0.02 1.93; Ta 0.32 -0.02 -2.76; Ta 1.80 -2.02 -0.75; Ir -1.36 0.28 2.45; Ta -2.77 -0.72 0.42; Ir -2.15 0.09 -1.95; Ta -0.93 -2.41 -1.35; Ta -0.53 2.56 1.60; Ir 2.76 0.33 -1.33; Ta 2.07 2.76 -0.13"}, "moving_most_across_the_top": "Ta, 3.5 Å from the guest", "at_the_end": {"neighbours": {"Ir": {"count": 4, "shortest_Å": 2.41, "mean_Å": 2.65}, "Ta": {"count": 7, "shortest_Å": 2.69, "mean_Å": 2.86}}, "charge_e": 1.66, "volume_Å³": 6.8, "moment_μB": 0.0}, "jump_Å": 2.36, "neighbours_left_behind": 5, "other_atoms_that_moved_over_1_Å": ["Ir 2.4"], "band": [[0.0, 0.0], [0.1, 0.22], [0.1, 0.33], [0.8, 0.89], [1.0, 1.17], [1.2, 0.83], [1.5, 0.61], [1.8, 0.43], [2.0, 0.96], [2.3, 1.28], [2.4, 0.77]], "other_bands'_tops_eV": ["1.36", "2.06 (to no well)", "2.48 (to no well)", "1.81 (unfinished)", "1.82 (unfinished)"], "moved_with_spin": false, "rise_in_the_cell's_pressure_from_start_to_top_GPa": 0.55}}], "run_times": ["a search for paths on the learned potential PET-MAD-S 1.6 (101 atoms): 3,789 s on 16 vCPUs (AMD EPYC).", "r²SCAN relaxations and elastic bands in our DFT code, for a guest in a void, 6 runs (101 atoms): 1,227 to 5,657 s each on 16 vCPUs (AMD EPYC).", "searches for saddles and their ends with a learned potential, and not DFT, 6 runs (101 atoms): 64 to 159 s each on one shared H100.", "r²SCAN relaxations and elastic bands in our DFT code, for a guest in a void, 6 runs (101 atoms): 80 to 176 s each on one H200.", "searches for lower electronic states, and single points in r²SCAN, PBEsol and RPBE, in our DFT code, 8 runs (100 to 101 atoms): 58 to 164 s each on one H200.", "r²SCAN relaxation of an element's crystal in our DFT code (1 atoms): 13 s on 8 vCPUs (AMD EPYC).", "PBEsol relaxation of an element's crystal in our DFT code (1 atoms): 13 s on 8 vCPUs (AMD EPYC).", "RPBE relaxation of an element's crystal in our DFT code (1 atoms): 12 s on 8 vCPUs (AMD EPYC).", "searches for lower electronic states, and single points in r²SCAN, PBEsol and RPBE, in our DFT code (100 atoms): 60 s on one H100."]}